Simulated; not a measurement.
{"formula": "Ba3Pd6Sb2As", "space_group": "P-3m1", "property": "optical response and colour of a metal", "method": {"name": "r²SCAN+rVV10", "program": "dft", "known_error": "In our tests on 21 metals, its reflectance near 633 nm missed the measured one by 4 percentage points in the median, but by 19 to 28 in copper, TiN and AuAl₂, and in an earlier test by 38 in VN."}, "notes": ["The spectrum is that of independent particles, without local fields or spin–orbit coupling. The free electrons' damping isn't calculated, but taken as 0.1 eV. The transitions between bands are smeared by 0.1 eV, and their lifetimes, which would smooth peaks and dips, are left out.", "A reflectance is a flat surface's at normal incidence, and the colour is that of its mirror reflection in daylight. They and ε are means over polarisations. The film is free-standing and has that mean ε, and the sunlight is AM1.5G. The sphere is far smaller than the wavelength, and a value for a range is a mean over photon energy.", "The lowest plasmon is taken as the first energy at which ε₁ rises through zero with an ε₂ under 2, or under 5 if that zero is sharp. The strongest peak of energy loss can lie far higher. Over 8 eV ε₁ often grazes zero, so the plasmon can be many eV wide, and another zero could have counted. Its energy hasn't been tested against measurement."], "structure": {"cell": {"a": 6.532, "c": 8.345}, "sites": [["Ba", "1a", 0, 0, 0], ["Ba", "2d", "1/3", "2/3", 0.2854], ["Pd", "6i", 0.1899, 0.8101, 0.6252], ["Sb", "2d", "1/3", "2/3", 0.8739], ["As", "1b", 0, 0, 0.5]], "relaxed_in": "r²SCAN+rVV10", "starting_structure": "a calculated one from the Alexandria database"}, "values": {"unscreened_plasma_energy_of_free_electrons_eV": 2.26, "least_unscreened_plasma_energy_over_polarisations_eV": 1.73, "polarisation_of_plasmon_and_onset": "across c", "lowest_plasmon_eV": 10.28, "interband_onset_eV": null, "reflectance_percent": {"450 nm": 36, "550 nm": 38, "633 nm": 44, "650 nm": 45}, "permittivity_at_633_nm": {"ε1": 2.0, "ε2": 13}, "interband_ε2": {"0.5 eV": 23, "0.75 eV": 18, "1 eV": 18, "1.25 eV": 15, "1.5 eV": 13, "2 eV": 12, "3 eV": 9.4, "5 eV": 5.4}, "colour_CIELAB": {"L*": 69, "a*": 4, "b*": 3, "C*": 5}, "sunlight_absorbed_by_an_opaque_piece_percent": 57, "daylight_through_a_10_nm_film_percent": 40, "width_of_hyperbolic_range_eV": 0.0, "absorption_of_a_small_sphere_in_water_um2_per_um3": {"400 to 700 nm": 18, "700 to 1350 nm": 7.1}, "mean_interband_ε2_from_800_to_2500_nm": 17}, "ground_state": {"method": "r²SCAN+rVV10", "program": "dft", "energy_above_hull_meV_per_atom": 79, "magnetic_order": "none"}, "notes_on_the_results": {"notes": ["The free electrons' plasma energy is 2.26 eV (2.5 across c and 1.7 along c). The plasmon is given for light polarised across c, where the crystal conducts best. That polarisation's ε₁ first rises through zero at 0.63 eV, but with an ε₂ of 18 that is too damped to count as a plasmon. The lowest zero that is sharp, or has little loss, is the plasmon at 10.28 eV.", "For light polarised across c, the ε₂ of the transitions between bands is already over 1 at 0.3 eV, the lowest energy that is looked at, so no onset is given. A clear window, in which it stays under 1 just above the plasmon, is looked for only where the plasmon lies under 5 eV.", "At 633 nm, by axis, ε is −0.41 + 14i across c and 6.9 + 9.5i along c. Depending on the polarisation, it reflects 49% across c and 35% along c, a contrast of 14 points.", "The absorption of a small sphere of it in water has no strong, clear peak between 0.5 and 5 eV, but rises to 58 μm² per μm³ by 5 eV. The sphere's plasmon needs ε₁ near −3.5 and a small ε₂.", "From 5.16 eV to 5.80 eV, ε₁ is negative for one polarisation and positive for another, and that is the widest of several such stretches. But to count as hyperbolic it has to be larger in size than ε₂ in both, and no such range is 0.05 eV wide. Within that stretch it comes nearest at 5.36 eV, where ε is 1.2 + 4.6i across c and −0.69 + 6.0i along c."]}, "run_times": {"this_property": ["r²SCAN+rVV10 single point with independent-particle optics (12 atoms, 243 k-points, 223 bands, k·p interpolation between the k-points): 82 s on 16 vCPUs (Intel Xeon)."]}}